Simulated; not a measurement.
{"formula": "SrBiF5", "space_group": "Pbcm", "property": "refractive index and optical absorption", "method": {"name": "r²SCAN by independent particles, moved to HSE06's gap, without excitons, local fields, phonons or spin–orbit coupling", "program": "dft", "known_error": "In our tests on 54 crystals with direct gaps over 1.2 eV, it missed the refractive index measured below the gap by 3% on average, while Abbe numbers were about a quarter too high, and absorption near the edge was often only half the measured."}, "notes": ["If p, d or f levels of Bi form a band edge, spin–orbit coupling mixes them, which can brighten a weak or forbidden transition, though not one that parity forbids, and can shrink the spread between polarisations.", "The onsets share the error of HSE06's gap. In our tests on 56 compounds of Tl, Pb or Bi, HSE06 without spin–orbit coupling missed the measured gap by 0.5 eV on average, and was usually too wide.", "The remaining notes are on the crystal's structure and ground state.", "Without spin–orbit coupling, the gap in r²SCAN of a compound of Pb, Bi or Po can be far wider than the real one, as it is in PbTe and Bi₂Te₃.", "With spin–orbit coupling a gap in r²SCAN is usually too narrow, so it needn't be nearer the real one than the gap without."], "caution": "Some of these results are doubtful; see the notes after them.", "structure": {"cell": {"a": 4.231, "b": 8.531, "c": 11.968}, "sites": [["Sr", "4c", 0.0194, 0.25, 0], ["Bi", "4d", 0.3783, 0.5637, 0.25], ["F", "4d", -0.0007, 0.722, 0.25], ["F", "8e", 0.0518, 0.0053, 0.6111], ["F", "8e", 0.4852, 0.7351, 0.1142]], "relaxed_in": "r²SCAN", "starting_structure": "a guess, made by putting other elements into another crystal's structure, and relaxing or resizing it with learned potentials"}, "values": {"refractive_index_at_long_wavelengths": 1.63, "electronic_permittivity": 2.65, "refractive_index_at_589_nm": 1.64, "refractive_index_at_589_nm_by_polarisation": {"along a": 1.64, "along b": 1.63, "along c": 1.67}, "birefringence_at_long_wavelengths": 0.034, "birefringence_at_589_nm": 0.036, "abbe_number": 53, "onset_of_direct_absorption_at_1_per_μm_eV": 7.02, "onset_above_band_gap_eV": 0.14, "onset_of_direct_absorption_at_10_per_μm_eV": 7.22, "direct_absorption_at_589_nm_per_μm": 0, "efficiency_of_an_ideal_solar_cell_0.5_μm_thick_by_direct_absorption_percent": 0.0}, "ground_state": {"method": "r²SCAN", "program": "dft", "energy_above_hull_meV_per_atom": 34, "magnetic_order": "none"}, "notes_on_the_results": {"notes": ["Every transition is moved up by 0.95 eV, which makes the least direct gap 6.92 eV, as in HSE06. The band gap in HSE06 is 6.88 eV, and without phonons nothing is absorbed between the two.", "The transition across r²SCAN's least direct gap, at Γ, is forbidden or nearly so: its Kane energy 2|p|²/m is under 0.01 eV. The first transition at that point whose mean Kane energy is 1 eV or more lies 0.11 eV higher.", "Some polarisation reaches 1 per μm at 6.99 eV, and at 7.21 eV all of them do, a spread of 0.22 eV. By axis, it is first reached at 7.21 eV along a, 6.99 eV along b and 7.10 eV along c.", "Up to 14 eV, the mean ε₂, smoothed by 0.1 eV, has peaks of 4.4 at 8.8 eV and 1.4 at 12.1 eV.", "Spin–orbit coupling, which is left out, narrows the least direct gap by 0.61 eV, and may move the onsets by as much."]}, "run_times": {"this_property": ["HSE06 single point with band energies (28 atoms, 20 k-points, bands at 8 k-points): 23 s on 16 vCPUs (AMD EPYC).", "r²SCAN single point with independent-particle optics (28 atoms, 40 k-points, 20-point k-mesh for the optics, 236 bands, k·p interpolation between the k-points): 4.9 min on 4 vCPUs (Intel Xeon).", "r²SCAN single point with independent-particle optics (28 atoms, 40 k-points, 1 k-point for the optics, 81 empty bands): 44 s on 4 vCPUs (Intel Xeon).", "Together these used 29 vCPU-minutes."]}}